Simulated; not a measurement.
{"formula": "Ta2NiS5", "space_group": "Cmcm", "property": "optical response and colour of a metal", "method": {"name": "r²SCAN+rVV10", "program": "dft", "known_error": "In our tests on 21 metals, its reflectance near 633 nm missed the measured one by 4 percentage points in the median, but by 19 to 28 in copper, TiN and AuAl₂, and in an earlier test by 38 in VN."}, "notes": ["The spectrum is that of independent particles, without local fields or spin–orbit coupling. The free electrons' damping isn't calculated, but taken as 0.1 eV. The transitions between bands are smeared by 0.1 eV, and their lifetimes, which would smooth peaks and dips, are left out.", "A reflectance is a flat surface's at normal incidence, and the colour is that of its mirror reflection in daylight. They and ε are means over polarisations. The film is free-standing and has that mean ε, and the sunlight is AM1.5G. The sphere is far smaller than the wavelength, and a value for a range is a mean over photon energy.", "Local fields would change ε most for light polarised perpendicular to its layers."], "caution": "Some of these results are doubtful; see the notes after them.", "structure": {"cell": {"a": 3.415, "b": 12.221, "c": 15.107}, "sites": [["Ni", "4c", 0, 0.2003, 0.25], ["Ta", "8f", 0, 0.2777, 0.6092], ["S", "4c", 0, 0.8196, 0.25], ["S", "8f", 0, 0.0862, 0.1368], ["S", "8f", 0, 0.3512, 0.0493]], "relaxed_in": "r²SCAN+rVV10", "starting_structure": "a calculated one from the Materials Project"}, "values": {"unscreened_plasma_energy_of_free_electrons_eV": null, "polarisation_of_plasmon_and_onset": "none, as they are those of the mean ε", "lowest_plasmon_eV": null, "interband_onset_eV": null, "reflectance_percent": {"450 nm": 37, "550 nm": 38, "633 nm": 36, "650 nm": 36}, "permittivity_at_633_nm": {"ε1": 12, "ε2": 10}, "interband_ε2": {"0.5 eV": 5.2, "0.75 eV": 4.5, "1 eV": 5.9, "1.25 eV": 6.3, "1.5 eV": 7.5, "2 eV": 11, "3 eV": 8.6, "5 eV": 5.8}, "colour_CIELAB": {"L*": 68, "a*": -4, "b*": 2, "C*": 4}, "sunlight_absorbed_by_an_opaque_piece_percent": 64, "daylight_through_a_10_nm_film_percent": 34, "width_of_hyperbolic_range_eV": 0.0, "absorption_of_a_small_sphere_in_water_um2_per_um3": {"400 to 700 nm": 11, "700 to 1350 nm": 2.9}, "mean_interband_ε2_from_800_to_2500_nm": 5.9}, "ground_state": {"method": "r²SCAN+rVV10", "program": "dft", "energy_above_hull_meV_per_atom": 1, "magnetic_order": "none"}, "notes_on_the_results": {"notes": ["In this method it is a semimetal, whose few free carriers depend on how the Fermi level is smeared. Their plasma energy comes out about 0.6 eV (0.9 along a, 0.1 along b and 0.3 along c), which is too rough to count as a value, and the plasmon gets none either.", "Up to 8 eV, the mean ε₂ of the transitions between bands has local peaks of 13 at 2.4 eV and 9.6 at 5.6 eV. It is already over 1 at 0.3 eV, the lowest energy that is looked at, so no onset is given.", "At 633 nm, by axis, ε is 8.7 + 8.1i along a, 7.5 + 3.2i along b and 20 + 19i along c. Depending on the polarisation, it reflects 33% along a, 24% along b and 49% along c, a contrast of 25 points.", "Between 0.5 and 5 eV, a small sphere of it in water absorbs with its most prominent peak at 3.33 eV, where its cross-section for each volume is 30 μm² per μm³ and ε is 0.47 + 7.0i for the polarisation that absorbs most. The sphere's plasmon needs ε₁ near −3.5 and a small ε₂.", "From 6.74 eV to 7.23 eV, ε₁ is negative for one polarisation and positive for another, and that is the widest of several such stretches. But to count as hyperbolic it has to be larger in size than ε₂ in both, and no such range is 0.05 eV wide. Within that stretch it comes nearest at 6.96 eV, where ε is −1.9 + 6.6i along a, 2.4 + 7.0i along b and 1.3 + 5.7i along c.", "The remaining notes are on the crystal's structure and ground state.", "The ground state's bands, in r²SCAN+rVV10, touch or overlap only slightly, and that functional can close a real gap."]}, "run_times": {"this_property": ["r²SCAN+rVV10 single point with independent-particle optics (16 atoms, 216 k-points, 121 empty bands): 17 min on 16 vCPUs (AMD EPYC)."]}}